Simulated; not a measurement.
{"formula": "Ba3Ca4Ag4", "space_group": "Immm", "property": "optical response and colour of a metal", "method": {"name": "r²SCAN", "program": "dft", "known_error": "In our tests on 21 metals, its reflectance near 633 nm missed the measured one by 4 percentage points in the median, but by 19 to 28 in copper, TiN and AuAl₂, and in an earlier test by 38 in VN."}, "notes": ["The spectrum is that of independent particles, without local fields or spin–orbit coupling. The free electrons' damping isn't calculated, but taken as 0.1 eV. The transitions between bands are smeared by 0.1 eV, and their lifetimes, which would smooth peaks and dips, are left out.", "A reflectance is a flat surface's at normal incidence, and the colour is that of its mirror reflection in daylight. They and ε are means over polarisations. The film is free-standing and has that mean ε, and the sunlight is AM1.5G. The sphere is far smaller than the wavelength, and a value for a range is a mean over photon energy. The dip is the lowest clear local minimum from 390 to 750 nm, and its place is only rough.", "r²SCAN puts the filled d bands of Ag too high, so any transitions from them begin too low, in a true metal by some tenths of an eV.", "The lowest plasmon is taken as the first energy at which ε₁ rises through zero with an ε₂ under 2, or under 5 if that zero is sharp. The strongest peak of energy loss can lie far higher."], "values": {"unscreened_plasma_energy_of_free_electrons_eV": 2.65, "least_unscreened_plasma_energy_over_polarisations_eV": 2.5, "polarisation_of_plasmon_and_onset": "along c", "lowest_plasmon_eV": 4.51, "interband_onset_eV": null, "width_of_clear_window_above_plasmon_eV": 0.0, "reflectance_percent": {"450 nm": 41, "550 nm": 66, "633 nm": 70, "650 nm": 71}, "permittivity_at_633_nm": {"ε1": -8.5, "ε2": 6.3}, "dip_in_reflectance": {"wavelength_nm": 430, "reflectance_percent": 39}, "interband_ε2": {"0.5 eV": 74, "0.75 eV": 45, "1 eV": 29, "1.25 eV": 20, "1.5 eV": 15, "2 eV": 5.9, "3 eV": 4.7, "5 eV": 3.0}, "plasmonic_quality_−ε1/ε2_at_633_nm": 1.4, "colour_CIELAB": {"L*": 84, "a*": -2, "b*": 22, "C*": 22}, "sunlight_absorbed_by_an_opaque_piece_percent": 34, "daylight_through_a_10_nm_film_percent": 58, "width_of_hyperbolic_range_eV": 0.0, "absorption_of_a_small_sphere_in_water_um2_per_um3": {"400 to 700 nm": 49, "700 to 1350 nm": 6.2}, "mean_interband_ε2_from_800_to_2500_nm": 33}, "structure": {"cell": {"a": 4.43, "b": 9.777, "c": 18.122}, "sites": [["Ba", "2a", 0, 0, 0], ["Ba", "4j", 0.5, 0, 0.3949], ["Ca", "8l", 0, 0.3129, 0.3256], ["Ag", "4h", 0, 0.2153, 0.5], ["Ag", "4i", 0, 0, 0.2443]], "relaxed_in": "r²SCAN", "starting_structure": "a calculated one from the Alexandria database"}, "ground_state": {"method": "r²SCAN", "program": "dft", "energy_above_hull_meV_per_atom": 45, "magnetic_order": "none"}, "notes_on_the_results": {"notes": ["The free electrons' plasma energy is 2.65 eV (2.5 along a, 2.5 along b and 2.9 along c). The plasmon is given for light polarised along c, where the crystal conducts best. With the transitions between bands, the lowest plasmon lies at 4.51 eV, where that polarisation's ε₁ rises through zero and ε₂, with the free electrons' part, is 1.9. By axis, the lowest plasmons are: none under 8 eV (a zero at 4.05 eV is too damped) along a, 4.37 eV along b and 4.51 eV along c.", "Up to 8 eV, the mean ε₂ of the transitions between bands has local peaks of 4.7 at 3.0 eV and 3.5 at 5.4 eV. For light polarised along c, the ε₂ of the transitions between bands is already over 1 at 0.3 eV, the lowest energy that is looked at, so no onset is given. It is over 1 at the plasmon, so no clear window, in which it would stay under 1, opens there.", "At 633 nm, by axis, ε is −8.8 + 5.4i along a, −9.7 + 5.8i along b and −7.2 + 7.7i along c. Depending on the polarisation, it reflects 73% along a, 74% along b and 63% along c, a contrast of 11 points.", "Between 0.5 and 5 eV, a small sphere of it in water absorbs with its most prominent peak at 3.48 eV, where its cross-section for each volume is 90 μm² per μm³ and ε is −2.2 + 3.2i for the polarisation that absorbs most. The sphere's plasmon needs ε₁ near −3.5 and a small ε₂.", "From 5.13 eV to 5.57 eV, ε₁ is negative for one polarisation and positive for another, and that is the widest of several such stretches. But to count as hyperbolic it has to be larger in size than ε₂ in both, and no such range is 0.05 eV wide. Within that stretch it comes nearest at 5.34 eV, where ε is −0.60 + 3.3i along a, 0.34 + 3.6i along b and 0.67 + 3.7i along c."]}, "run_times": {"this_property": ["r²SCAN single point with independent-particle optics (11 atoms, 160 k-points, 80-point k-mesh for the optics, 213 bands, k·p interpolation between the k-points): 90 s on 4 vCPUs (AMD EPYC)."]}}